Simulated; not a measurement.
{"formula": "SrGe2", "space_group": "P-3m1", "property": "Seebeck coefficient against doping and temperature", "of": {"carriers": "holes"}, "method": {"name": "Boltzmann equation at a constant relaxation time, on r²SCAN's bands with spin–orbit coupling", "program": "The DFT code and BoltzTraP2 26.3.1", "known_error": "In our tests on six undoped semimetals at 300 K, it had the wrong sign in four, and missed the measured coefficients by 9 to 177 μV/K. In later tests with the DFT code on ScAs and WSi₂, whose bands overlap by over 1 eV, it had the right signs, and missed their small coefficients by up to 7 μV/K. Our only test on a doped crystal whose bands overlap by over 0.1 eV in r²SCAN was Cu₃SbSe₄, which is really a semiconductor, and there it missed measured coefficients by up to 340 μV/K."}, "notes": ["BoltzTraP2 interpolated the bands from 743 k-points that symmetry leaves distinct, and misses further points near the edges by about 1 meV.", "Each mass is that of one parabolic band with as many holes and the same conductivity or Seebeck coefficient. Those are of the holes alone, and count the undoped crystal's own among them.", "The values without an axis are for grains of all orientations side by side.", "While one sign of carrier conducts, the coefficient depends on how the relaxation time changes with energy, and not on its length. The second set of values has scattering in proportion to the density of states, which in doped crystals missed measurements by more, nearly always falling short, and sometimes had the wrong sign. Among undoped semimetals it had the measured sign in CoSi, NbP, NbAs, TaAs and ScAs, but on r²SCAN's bands not in Fe₂VAl.", "Doping only moves the Fermi level in the static crystal's bands, which is crude at 10²¹ per cm³. Phonon drag and polarons are left out, and whether the crystal can be so doped or so heated isn't calculated.", "The remaining notes are on the crystal's structure and ground state.", "The measured crystal that matches it was made under high pressure, and may be only metastable at normal pressure."], "caution": "Some of these results are doubtful; see the notes after them.", "values": {"net_doping_per_cm3": [1e+18, 1e+19, 1e+20, 1e+21], "seebeck_coefficient_microvolt_per_K": {"300 K": [-19, -18, -13, 10], "600 K": [-31, -30, -20, 21], "900 K": [-41, -40, -29, 31]}, "seebeck_coefficient_with_scattering_by_density_of_states_microvolt_per_K": {"300 K": [17, 18, 29, -3], "600 K": [35, 36, 42, -5], "900 K": [35, 36, 38, -4]}, "seebeck_coefficient_by_axis_microvolt_per_K": {"a": {"300 K": [-23, -23, -18, 7], "600 K": [-39, -38, -29, 16], "900 K": [-52, -51, -41, 24]}, "c": {"300 K": [7, 8, 13, 17], "600 K": [15, 15, 24, 33], "900 K": [21, 22, 31, 50]}}, "conductivity_over_relaxation_time_1e18_per_ohm_m_s": {"300 K": [51, 51, 48, 78], "600 K": [55, 54, 52, 78], "900 K": [60, 60, 58, 78]}, "conductivity_over_relaxation_time_by_axis_1e18_per_ohm_m_s": {"a": {"300 K": [66, 65, 61, 85], "600 K": [70, 69, 65, 84], "900 K": [77, 76, 72, 84]}, "c": {"300 K": [22, 22, 23, 65], "600 K": [24, 24, 25, 65], "900 K": [28, 28, 29, 65]}}, "undoped_seebeck_coefficient_microvolt_per_K": {"300 K": -19, "600 K": -31, "900 K": -41}, "undoped_seebeck_coefficient_with_scattering_by_density_of_states_microvolt_per_K": {"300 K": 17, "600 K": 35, "900 K": 35}, "undoped_seebeck_coefficient_by_axis_microvolt_per_K": {"a": {"300 K": -23, "600 K": -39, "900 K": -52}, "c": {"300 K": 7, "600 K": 14, "900 K": 21}}, "undoped_conductivity_over_relaxation_time_1e18_per_ohm_m_s": {"300 K": 51, "600 K": 55, "900 K": 60}, "undoped_conductivity_over_relaxation_time_by_axis_1e18_per_ohm_m_s": {"a": {"300 K": 66, "600 K": 70, "900 K": 77}, "c": {"300 K": 22, "600 K": 24, "900 K": 28}}, "undoped_carriers_of_each_sign_per_cm3": {"300 K": 1.7e+20, "600 K": 2e+20, "900 K": 2.4e+20}, "fermi_level_below_the_valence_band_top_eV": {"300 K": [0.22, 0.23, 0.25, 0.64], "600 K": [0.24, 0.24, 0.27, 0.64], "900 K": [0.25, 0.26, 0.28, 0.63]}, "conductivity_mass_in_electron_masses": {"300 K": [0.15, 0.15, 0.17, 0.36], "600 K": [0.17, 0.17, 0.18, 0.36], "900 K": [0.19, 0.19, 0.2, 0.37]}, "seebeck_mass_in_electron_masses": {"300 K": [0.28, 0.28, 0.28, 0.33], "600 K": [0.29, 0.29, 0.3, 0.35], "900 K": [0.31, 0.31, 0.31, 0.37]}, "highest_power_factor_over_relaxation_time_1e10_W_per_m_K2_s": {"300 K": 1.0, "600 K": 3.3, "900 K": 7.4}, "doping_at_that_power_factor_per_cm3": {"300 K": 5e+20, "600 K": 1e+21, "900 K": 1e+21}, "seebeck_coefficient_at_that_power_factor_microvolt_per_K": {"300 K": 14, "600 K": 21, "900 K": 31}, "overlap_of_these_bands_eV": 0.32}, "structure": {"cell": {"a": 4.124, "c": 5.166}, "sites": [["Sr", "1a", 0, 0, 0], ["Ge", "2d", "1/3", "2/3", 0.4046]], "relaxed_in": "r²SCAN", "starting_structure": "a measured one from the Crystallography Open Database"}, "ground_state": {"method": "r²SCAN", "program": "dft", "energy_above_hull_meV_per_atom": 0, "magnetic_order": "none"}, "notes_on_the_results": {"notes": ["The undoped crystal's own electrons and holes change the coefficient by 10 μV/K or more up to 10²⁰ per cm³ at 300 K, up to 10²⁰ at 600 K and up to 10²⁰ at 900 K, and the second set's often at heavier doping and lower temperature too. Those values, of which some even have their sign reversed, hang on the overlap, and on giving electrons and holes the same relaxation time. r²SCAN can close a real gap. HSE06 gives these bands no gap.", "The bands have an overlap of 0.32 eV, against an overlap of 0.37 eV without spin–orbit coupling. A narrow gap or an overlap can change much with the method, and these results with it.", "Within 0.3 eV of their top, the valence bands have maxima at a point near k = (0.06, 0.05, 0.49) (6 valleys). Here k is in the reciprocal axes of the conventional cell. Valleys with a barrier of under 15 meV between them count as one.", "If the real crystal has a gap, even HSE06 may leave it too narrow or closed, since the structure was relaxed without one, which can move the bonds that set it.", "The undoped values hang on the overlap, and the coefficient above all on the assumption that electrons and holes have the same relaxation time. At 300, 600 and 900 K the two sets disagree even in its sign, so the bands alone don't settle it.", "The highest power factor is sought among the dopings of 10¹⁷ to 10²¹ per cm³ that give the coefficient the carriers' own sign, and leave the Fermi level within 0.5 eV of the overlap. At 600 and 900 K it is still rising at one of those limits. At 300, 600 and 900 K its coefficient is under 100 μV/K in size, so the carriers' own conduction of heat would leave a poor thermoelectric."]}, "run_times": {"this_property": ["r²SCAN+SOC single point with band energies, 4 runs (3 atoms, 800 k-points): from 8 s (bands at 62 k-points) to 15 s (bands at 255 k-points) on 16 vCPUs (AMD EPYC), summing to 47 s.", "BoltzTraP2, band interpolation and Boltzmann transport (3 atoms, 5 bands, 743 irreducible k-points): 53 s on 4 vCPUs (AMD EPYC).", "BoltzTraP2, band interpolation and search for valleys (3 atoms, 5 bands, 743 irreducible k-points): 45 s on 4 vCPUs (AMD EPYC).", "Together these used 19 vCPU-minutes."]}}